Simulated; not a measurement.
{"film": "amorphous Ga–Zn oxide (Ga:Zn = 5:1)", "defect": "one H in an oxygen vacancy", "method": "Plane-wave PAW DFT in VASP 6.6.1, with the potentials In_d, Ga_d_GW, Zn, O and H, at 450 eV, in a periodic amorphous cell of about 72 metal atoms, made self-consistent at the one k-point (¼, ¼, ¼). Each run begins with a rough one in PBEsol, which in a charged cell gives a BRMIX warning, as it starts from neutral atoms. Every run is a single point at a structure that r²SCAN relaxed in our DFT code, in a cell that a learned potential had quenched. A defect's structure is a minimum from a search about one site. It needn't be the lowest there, nor its charge the stable one. The cell has one defect for about 100 O, and a uniform background cancels any charge. Its O are matched to the perfect film's by the least movement, which also names any vacant site, and a distance from the defect is from the nearest of that site and its H. r²SCAN and LAK are meta-GGAs, and HSE06 is a screened hybrid. A hyperfine coupling, as ESR or ENDOR sees it, is between the cell's one unpaired electron and a nucleus, with the atoms at rest, scalar relativity and no spin–orbit coupling. It has an isotropic (Fermi contact) part and a dipolar one, and its principal values include both. The core's polarisation is included for O, and left out for the metals. The nuclear g-factors are 5.586 for ¹H, −0.758 for ¹⁷O, 1.231 for ¹¹⁵In, 1.344 for ⁶⁹Ga and 0.350 for ⁶⁷Zn, from PySCF's table. An atom's spin is that within its own sphere, so the atoms' spins add up to less than one, and H's small sphere holds only about 37% of a neutral H atom's. The spread is the share of the atoms over which the spin lies, by the participation ratio of their spins' sizes. The pattern's standard deviation is that in field of all the ESR lines together, resolved splittings included, from the couplings of all the cell's In, Ga and H, taken as those isotopes, over all directions, at a g of 2 and in a much greater field. It isn't one line's width, and where one nucleus gives most of it, ESR may see separate lines. In, Ga and Zn count as bonded to O within 2.65, 2.35 and 2.5 Å, and to H within 2.45, 2.2 and 2.25, and H to O within 1.3.", "film's_making": "The film is modelled by 8 cubic, periodic and stoichiometric cells of 174 atoms, with no surface and no hydrogen of their own. A learned potential cooled each from a melt, at 10 K/ps from 1,900 to 700 K, at no pressure. r²SCAN relaxed the cells to zero pressure, though a cube keeps a shear stress of about 1 GPa, and aged them: it put a vacancy (neutral, and +2) or a proton at each O, or a hydride beside each metal atom, relaxed, undid that and relaxed again, and kept any form that was over 0.04 eV lower with no O–O or metal–metal bond. A wider search can still find lower ones. A sputtered or ALD film isn't made so, and its structure may differ.", "known_errors": "Such a form is almost never the stable one, and many sites have none. Of about 2,100, 99% lay over the mean of the two neighbouring charges in HSE06, and a neutral H atom by 1.7 to 3.2 eV. In eight small radicals in r²SCAN, each element's largest principal values were on average within 3% of those of PySCF with all electrons. In another, whose spin lies in a p orbital of O, r²SCAN's isotropic part there was 50% too large, and HSE06's 4%. At a Zn with spin in its d shell, the core's term that is left out can exceed the isotropic coupling. In six defects' cells in r²SCAN, four k-points moved the largest isotropic coupling by at most 3%, though in three the gap closed, so a larger cell, which wasn't tried, might not hold the electron so. LAK's and HSE06's values are at r²SCAN's structure, and would differ at their own. No second code has repeated a film.", "lab_check": "Against the largest principal values at ten nuclei, of interstitial Zn in ZnSe, H in CaF₂, muonium in MgO and the radicals ZnH, GaO and InO, HSE06's median miss was 5%, with eight within 30%, which passes our bars of 15% and three quarters. r²SCAN's was 5%, and LAK's 6%. But the only Ga and In among them, in GaO and InO, were 46 and 68% too small in HSE06, 30 and 44% in r²SCAN, and 10 and 12% in LAK. We found no measured coupling of a vacancy, or in a film.", "series": "Hyperfine couplings: single H atoms in oxygen vacancies in amorphous Ga–Zn oxide (Ga:Zn = 5:1)", "cell": {"name": "cell 7, site 167, from a later search", "atoms_with_no_defect": "Ga60 Zn12 O102", "side_Å": 12.86, "film's_density_g/cm³": 5.2}, "charge": "0", "hydrogen_is": "H on metal", "metals_about_the_vacant_site_in_the_perfect_film": "Ga2Zn", "atoms_within_4_Å_of_the_defect_or_described_below,_by_their_numbers_in_this_cell,_xyz_in_Å": "the vacant site: 0.05 0.15 -0.20; H 173: 0.00 0.00 0.00; Ga 13: -1.52 -0.15 -0.18; Zn 60: 1.33 1.74 0.41; O 168: 1.00 2.21 -1.45; O 87: 1.25 -1.98 -1.20; O 118: 2.33 0.32 1.24; O 84: 0.13 1.69 2.10; O 122: 0.09 -2.02 1.80; O 98: -2.32 1.48 -0.40; O 107: -1.78 -1.27 -1.71; Ga 25: 1.64 0.80 -2.46; O 76: -2.58 -1.06 1.05; O 137: 0.35 -0.32 -3.16; Ga 58: 0.61 -3.00 0.22; Ga 30: -0.20 -2.03 -2.44; Ga 6: -1.58 -1.59 2.50; Ga 38: 1.46 0.83 3.04; Zn 70: -2.00 2.31 -2.04; O 143: 3.21 0.27 -1.75; Zn 68: 3.11 -1.94 -1.62; O 115: -0.54 -3.76 -1.22; Ga 26: 3.71 -5.61 -1.60", "electrons": "one more than O²⁻, OH⁻, H⁻ and H₂ need", "energy_over_the_mean_of_the_two_neighbouring_charges'_forms_in_HSE06_in_dft,_which_is_positive_if_this_form_is_never_the_stable_one_eV": 1.29, "spin's_spread": {"r²SCAN": 0.028, "LAK": 0.027, "HSE06": 0.025}, "atom_with_the_most_spin_in_its_sphere": {"r²SCAN": "Ga 58", "LAK": "Ga 58", "HSE06": "Ga 58"}, "nuclei,_which_are_any_H_and_the_atoms_with_the_most_spin_or_contact_density": [{"nucleus": "¹H of atom 173", "neighbours_(and_how_many_O_each_metal_has)": "Ga at 1.54 Å (3 O), Zn at 2.23 Å (4 O); nearest O at 2.63 and 2.66 Å", "spin_in_s,_p_and_d": {"r²SCAN": "0.002 0.000 0.000", "LAK": "0.001 0.000 0.000", "HSE06": "0.001 0.000 0.000"}, "isotropic_coupling_MHz": {"r²SCAN": 6.8, "LAK": 5.7, "HSE06": 4.7}, "principal_values_MHz": {"r²SCAN": [5.6, 6.0, 8.7], "LAK": [4.5, 4.9, 7.6], "HSE06": [3.5, 3.9, 6.7]}}, {"nucleus": "⁶⁹Ga of atom 58", "neighbours": "O at 1.86, 1.93 and 1.99 Å; nearest metal Ga at 2.94 Å", "from_the_defect_Å": 3.07, "in_the_perfect_film": "O at 1.83, 1.83, 1.84 and 1.87 Å; nearest metal Zn at 2.92 Å", "moved_from_there_Å": 1.83, "spin_in_s,_p_and_d": {"r²SCAN": "0.193 0.095 0.006", "LAK": "0.201 0.097 0.004", "HSE06": "0.205 0.096 0.009"}, "isotropic_coupling_MHz": {"r²SCAN": 3870, "LAK": 4101, "HSE06": 4083}, "principal_values_MHz": {"r²SCAN": [3810, 3813, 3986], "LAK": [4035, 4037, 4231], "HSE06": [4020, 4023, 4206]}}, {"nucleus": "¹⁷O of atom 122", "neighbours_(and_how_many_O_each_metal_has)": "Ga at 1.86 Å (4 O), Ga at 1.93 Å (3 O), Ga at 1.94 Å (5 O)", "from_the_defect_Å": 2.71, "in_the_perfect_film": "Ga at 1.86 Å (4 O), Ga at 1.87 Å (4 O), Ga at 1.90 Å (5 O)", "moved_from_there_Å": 0.17, "spin_in_s,_p_and_d": {"r²SCAN": "0.011 0.059 0.000", "LAK": "0.011 0.064 0.000", "HSE06": "0.012 0.058 0.000"}, "isotropic_coupling_MHz": {"r²SCAN": -105, "LAK": -104, "HSE06": -109}, "principal_values_MHz": {"r²SCAN": [-92, -93, -129], "LAK": [-92, -92, -128], "HSE06": [-96, -97, -134]}}, {"nucleus": "¹⁷O of atom 115", "neighbours_(and_how_many_O_each_metal_has)": "Ga at 1.86 Å (4 O), Ga at 1.99 Å (3 O), Ga at 2.15 Å (5 O), Ga at 2.20 Å (5 O)", "from_the_defect_Å": 3.99, "in_the_perfect_film": "Ga at 1.83 Å (4 O), Ga at 1.96 Å (5 O), Ga at 1.97 Å (5 O)", "moved_from_there_Å": 0.38, "spin_in_s,_p_and_d": {"r²SCAN": "0.009 0.047 0.000", "LAK": "0.009 0.051 0.000", "HSE06": "0.010 0.047 0.000"}, "isotropic_coupling_MHz": {"r²SCAN": -85, "LAK": -84, "HSE06": -88}, "principal_values_MHz": {"r²SCAN": [-75, -76, -105], "LAK": [-74, -74, -103], "HSE06": [-78, -78, -108]}}, {"nucleus": "⁶⁹Ga of atom 6", "neighbours": "O at 1.80, 1.83, 1.86 and 1.87 Å; nearest metal Ga at 3.04 Å", "from_the_defect_Å": 3.36, "in_the_perfect_film": "O at 1.80, 1.83, 1.86 and 1.87 Å; nearest metal Ga at 3.11 Å", "moved_from_there_Å": 0.07, "spin_in_s,_p_and_d": {"r²SCAN": "0.006 0.005 0.001", "LAK": "0.005 0.005 0.001", "HSE06": "0.005 0.005 0.001"}, "isotropic_coupling_MHz": {"r²SCAN": 112, "LAK": 98, "HSE06": 100}, "principal_values_MHz": {"r²SCAN": [108, 108, 119], "LAK": [94, 94, 106], "HSE06": [96, 96, 108]}}, {"nucleus": "⁶⁹Ga of atom 26", "neighbours": "O at 1.85, 1.89, 1.92, 1.93 and 2.14 Å; nearest metal Ga at 2.90 Å", "from_the_defect_Å": 6.91, "in_the_perfect_film": "O at 1.86, 1.91, 1.92, 1.93 and 2.14 Å; nearest metal Ga at 2.92 Å", "moved_from_there_Å": 0.03, "spin_in_s,_p_and_d": {"r²SCAN": "0.006 0.004 0.001", "LAK": "0.005 0.004 0.001", "HSE06": "0.005 0.004 0.001"}, "isotropic_coupling_MHz": {"r²SCAN": 109, "LAK": 99, "HSE06": 93}, "principal_values_MHz": {"r²SCAN": [106, 107, 115], "LAK": [96, 96, 105], "HSE06": [90, 91, 99]}}, {"nucleus": "⁶⁹Ga of atom 30", "neighbours": "O at 1.81, 1.90, 1.91, 1.94 and 2.15 Å; nearest metal Ga at 2.94 Å", "from_the_defect_Å": 3.14, "in_the_perfect_film": "O at 1.85, 1.92, 1.93, 1.96 and 1.99 Å; nearest metal Ga at 3.17 Å", "moved_from_there_Å": 0.2, "spin_in_s,_p_and_d": {"r²SCAN": "0.004 0.001 0.000", "LAK": "0.003 0.000 0.000", "HSE06": "0.003 0.001 0.000"}, "isotropic_coupling_MHz": {"r²SCAN": 76.3, "LAK": 65.9, "HSE06": 65.4}, "principal_values_MHz": {"r²SCAN": [75.3, 75.8, 77.9], "LAK": [64.7, 65.5, 67.5], "HSE06": [64.2, 64.7, 67.1]}}], "ESR_pattern's_standard_deviation_mT": {"whole": {"r²SCAN": 154.8, "LAK": 164.0, "HSE06": 163.3}, "without_the_nucleus_that_adds_most": {"r²SCAN": 8.1, "LAK": 6.9, "HSE06": 7.0}}, "run_times": ["r²SCAN single point with spin, and hyperfine couplings, in VASP (174 atoms): 1,333 s on 16 vCPUs (Intel Xeon).", "LAK single point with spin, and hyperfine couplings, in VASP (174 atoms): 1,804 s on 16 vCPUs (Intel Xeon).", "HSE06 single point with spin, and hyperfine couplings, in VASP (174 atoms): 4,052 s on 32 vCPUs (Intel Xeon)."]}